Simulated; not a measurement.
{"formula": "Na3BiPu2Se6", "space_group": "C2/m", "property": "electric field gradients and quadrupole couplings", "method": {"name": "r²SCAN+rVV10", "program": "dft", "known_error": "In our tests on 74 crystals, none a known magnet or with a U, 83 quadrupole couplings lay typically 10% from the measured ones, but small ones can be far off, and in four salts with nearly degenerate d orbitals Fe's Mössbauer splittings were mostly 1.6 to 3 times too large."}, "notes": ["The gradients are for atoms at rest. Vzz is the tensor's principal value of largest size. A coupling is the size of eQVzz/h, for the isotope's tabulated quadrupole moment Q (Stone, IAEA, INDC(NDS)-0833, 2021, and for Bi arXiv:2503.19488). A site's number counts its element's sites in the structure's order. The gradients are calculated with harder PAW data than usual, which can change the gradients at elements other than Bi by about a tenth.", "Spin–orbit coupling is left out, which can move the gradients at and beside Bi and Pu. In our tests it moved some heavy elements' by next to nothing, and Bi's in Bi₂Se₃ by over half.", "The remaining notes are on the crystal's structure and ground state.", "A partly filled 5f shell has several states in r²SCAN, and a calculation can end in one that is up to 0.1 eV per atom above the lowest, with another gap and another ranking of the magnetic orders.", "r²SCAN puts the filled 5f levels of plutonium too high and the empty ones too low, so the real gap may be much wider than r²SCAN's.", "With spin–orbit coupling a gap in r²SCAN+rVV10 is usually too narrow, so it needn't be nearer the real one than the gap without.", "r²SCAN+rVV10 can choose the wrong magnetic order, or give one to a crystal that really has none."], "caution": "The crystal's structure or ground state is in some doubt; see the notes after the results.", "values": {"sites": {"Na1": {"Vzz_1e21_V_per_m2": 0.177, "asymmetry": 0.05, "isotope": "23Na", "quadrupole_coupling_size_MHz": 0.446, "highest_NQR_line_MHz": 0.223}, "Na2": {"Vzz_1e21_V_per_m2": 0.061, "asymmetry": 0.56, "isotope": "23Na", "quadrupole_coupling_size_MHz": 0.154, "highest_NQR_line_MHz": 0.081}, "Bi": {"Vzz_1e21_V_per_m2": -7.05, "asymmetry": 0.07, "Vzz_axis": "at 55° to its shortest bond (to Se)", "isotope": "209Bi", "quadrupole_coupling_size_MHz": 71.9, "highest_NQR_line_MHz": 12.0}, "Pu": {"Vzz_1e21_V_per_m2": null}, "Se1": {"Vzz_1e21_V_per_m2": 13.8, "asymmetry": 0.13}, "Se2": {"Vzz_1e21_V_per_m2": 13.9, "asymmetry": 0.24}}}, "structure": {"cell": {"a": 7.309, "b": 12.652, "c": 7.273, "beta": 109.51}, "sites": [["Na", "2a", 0, 0, 0], ["Na", "4g", 0, 0.3365, 0], ["Bi", "2d", 0, 0.5, 0.5], ["Pu", "4h", 0, 0.1671, 0.5], ["Se", "4i", 0.2443, 0, 0.738], ["Se", "8j", 0.2473, 0.3328, 0.7389]], "relaxed_in": "r²SCAN+rVV10", "starting_structure": "a calculated one from the Alexandria database"}, "ground_state": {"method": "r²SCAN+rVV10", "program": "dft", "energy_above_hull_meV_per_atom": 0, "magnetic_order": "antiferromagnetic"}, "notes_on_the_results": {"notes": ["In 10²¹ V/m², Vzz comes out as +6.52 (asymmetry 0.51) at Pu. That isn't given as a value, since the f shell may be partly filled, and this calculation can't be relied on for which of its orbitals are filled.", "By Löwdin's projections, Bi's p orbital along the axis of Vzz holds 0.76 electrons, and the two across it 0.71 each on average. These counts move charge from anions to cations, so they compare only between sites with like neighbours, and to about 0.03 electron. In our tests an imbalance of under 0.2 electron followed the gradient poorly.", "The gradients are those of the magnetic state, whose order, uneven filling of the orbitals or slight distortion can give a site a gradient or an asymmetry that the structure's symmetry forbids. Where it makes a site's atoms differ, the largest is given. Vzz runs from +0.09 to +0.18 at Na1, from +13.3 to +13.8 at Se1 and from +12.7 to +13.9 at Se2. An NQR line leaves out the hyperfine field of that order, which would split it.", "The remaining notes are on the crystal's structure and ground state.", "The ground state's moments on plutonium are the spins alone, without the orbital moments that spin–orbit coupling brings. The real moments on plutonium, and their order, may be quite different, or they may vanish.", "In its magnetic order, a distortion shifts atoms by up to 0.01 Å, which is averaged out in the structure that is given.", "The ground state's band edges weren't searched for again with spin–orbit coupling, so its gap with that may be too wide."]}, "run_times": {"this_property": ["r²SCAN+rVV10 single point with electric field gradients (48 atoms, 48 k-points, spin-polarised, 800 eV cutoff): 80 min on 32 vCPUs (Intel Xeon).", "r²SCAN+rVV10 single point (48 atoms, 48 k-points, spin-polarised): 7.9 min on 32 vCPUs (Intel Xeon).", "Together these used 47 vCPU-hours."]}}